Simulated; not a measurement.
{"film": "amorphous Y₂O₃", "gas": "H₂", "bond": "Y–O", "reaction": "Y–O + H₂ → Y–H + H–O", "method": "Plane-wave PAW DFT in VASP 6.6.1, at Γ, in fixed periodic cells with one molecule and no spin. The learned potential PET-MAD, with D3(BJ), proposed paths from each bond's roomiest sides, chose the bonds that DFT repeats, and chose the optimiser's steps. r²SCAN+rVV10 converged every minimum and saddle on its own forces at 400 eV, and relaxed down both sides of each saddle. Vibrations, and the energies that an outcome or a doubt quotes, are also at those settings. The other energies are single points at those structures, at 600 eV and with harder PAW datasets for most non-metals, in r²SCAN+rVV10, r²SCAN, rev-vdW-DF2 and PBE0-D3(BJ), of which the last three may prefer other structures. The top and the products were also tried as a triplet and with opposed spins, in r²SCAN+rVV10.", "cells": "The film is modelled by 6 periodic cells, with no surface, which were chosen from 12 for a low energy and a wide gap. First the learned potential PET-MAD-S 1.6 quenched them from the melt at a median of about 600 K/ps, with springs to keep hot anions from pairing. r²SCAN, in an earlier build of our DFT code, then aged each by keeping whichever of over 100 local disturbances lowered it, and r²SCAN+rVV10 relaxed it to zero stress. This record uses 3 of them, with their atoms relaxed again in VASP.", "atoms_in_a_cell": {"O": 63, "Y": 42}, "check_against_measurements": "These reactions missed our check against the literature, which is thin, and covers only H₂O and H₂ at Si–O, Ge–O, Si–Si and Si–N. With zero-point energies, r²SCAN+rVV10's lowest energies of reaction were 0.5 to 1.6 eV under four measured enthalpies, in silica, a sodium silicate and amorphous silicon, with one sign right. That mean error of 1.1 eV, or 530% of their size, misses both our first mark of 35% and the looser 0.3 eV that replaced it. Looking afterwards, we found each measured value between our lowest and typical ones, so these quickly made cells' most strained bonds are probably weaker than those that such measurements see. Only two of three measured orders were right, as H₂ came out harder to free from silicon than from its nitride. Two barriers met their mark of 25% on average, which says little: H₂'s release from silicon was 36% too high, and SiO₂'s typical barrier for H₂O matched a value that a model only extrapolates from the growth of cracks.", "known_errors": "In 14 such reactions of small molecules, all four functionals put the top too low against CCSD(T), by 0.16 to 0.23 eV on average (12 to 18%). So their agreement doesn't bound the error, and a rate may be 10³ to 10⁴ times too high at 25 °C, though tunnelling would raise the true one. Their energies of reaction were 0.03 to 0.05 eV off (4 to 8%). At 26 bonds in films, none of them a sulphide or selenide, our second DFT code agreed in r²SCAN+rVV10 to about 0.01 eV (1 to 2%). So did a 2×2×2 mesh, but for In₂O₃ and silicon's Si–Si, where it was 0.05 to 0.08 eV higher (3 to 13%). The search can miss the molecule's lowest pose near a bond, which leaves a barrier too low. The rest is by the learned potential. In a cell twice as wide, tops moved by 0.05 eV on average (3%) and products by 0.08 eV (13%), mostly down. The choice of random bonds leaves a typical value unsure by about 0.2 eV (11% of a top, and 27% of an energy of reaction), and a lowest value depends on these cells' few most strained bonds. The search is less sure in a film with a metal. In three of six such cases, twice the effort found a top or products 0.3 to 0.4 eV lower (about half the lowest values' mean size). It moved medians by up to 0.4 eV (45% of their mean size) for H₂O, and by up to 1.9 eV (160%) for HBr in Al₂O₃, so a large molecule's typical values in a dense film mean little.", "definitions": "The molecule H–Y splits across one of the film's bonds M–X, to give M–Y and X–H. Here M is Y, X is O, and Y is the molecule's other H. At a metal, Y usually ends among several cations, of which M is only one and needn't be the nearest, so a film's different bonds can give much the same products. Energies over the free gas include the strain of making room in a cell of fixed volume, which a surface would spare, and which can outweigh the bonds' own energies in a dense film or for a large molecule. The molecule reacts alone, inside the film. A second molecule, a surface, a charge or a radical can lower the barrier greatly. Other reactions, as where H goes to an atom that isn't bonded to M, weren't searched, and may be easier or end lower. These products too may lie lower once they have moved further apart. The top is the path's highest saddle, and the barrier counts from the lowest minimum found before it, which is usually the intact molecule near the bond or bound to M. Its way through the film to that minimum isn't included, and may be the slower step. The potential also proposed other forms of the molecule and of the products near the path's two ends, and the ways between those and the path weren't followed. The energy of reaction is that of the products' lowest form found. Where the film relaxed lower once the gas was taken away, energies count from that. Rates are for one bond, by harmonic transition-state theory, with no tunnelling or back reaction. Only the molecule, M, X and X's own H vibrate, none more softly than 60 cm⁻¹. A prefactor goes with the barrier as given, and so holds the zero-point term. The rate at 1 bar is the rate once there times the chance that a molecule is there, in equilibrium with an ideal gas, and free energies have each gas at 1 bar. The film needn't last at these temperatures.", "search": "The cells have 736 such bonds. The potential searched 24 at random, and 24 more whose tops or products were their cell's lowest in a quicker look at the rest. At the random ones it found a saddle at 12, products that didn't last at 10, the molecule falling apart once it was put there at 1 and the molecule splitting at another bond first at 1. Those counts aren't DFT's.", "summary_eV": {"the lowest top over the free gas": {"r²SCAN+rVV10": 0.25, "r²SCAN": 0.37, "rev-vdW-DF2": 0.33, "PBE0-D3(BJ)": 0.16, "note": "Of the 5 bonds studied, the molecule falls apart from a start with the bond already open at 1 and splits at another bond first at 1. The lowest start from which it falls apart lies about 1.4 eV over the free gas, in r²SCAN+rVV10."}, "the barrier at the bond with the lowest top": {"r²SCAN+rVV10": 0.17, "r²SCAN": 0.18, "rev-vdW-DF2": 0.19, "PBE0-D3(BJ)": 0.18, "note": "Of the 5 bonds studied, the molecule falls apart from a start with the bond already open at 1 and splits at another bond first at 1."}, "the lowest energy of reaction": {"r²SCAN+rVV10": -0.11, "r²SCAN": 0.02, "rev-vdW-DF2": 0.02, "PBE0-D3(BJ)": -0.27, "note": "M and X stay bonded."}, "a typical top over the free gas": {"note": "Of the 2 typical bonds studied, the molecule falls apart from a start with the bond already open at 1 and splits at another bond first at 1."}, "a typical barrier": {"note": "None is given at a metal, where it would mostly measure dragging a bound molecule from another cation to a crowded bond."}, "a typical energy of reaction": {"r²SCAN+rVV10": 0.92, "r²SCAN": 1.04, "rev-vdW-DF2": 1.02, "PBE0-D3(BJ)": 0.71, "note": "It's over 2 bonds. The potential found a path of this reaction's own at only 13 of 24 random bonds. M and X stay bonded at 1 of them."}}, "methods_agree_on": {"the sign of the lowest energy of reaction": false, "the sign of a typical energy of reaction": true, "the order of the bonds' tops": true, "the order of their energies of reaction": true}, "bonds": [{"cell": 1, "atoms_M_and_X": [81, 22], "chosen_for": "low products", "outcome": "The path has one saddle. M and X stay bonded in the products.", "over_the_free_gas_and_the_bare_film_eV": {"before the top": {"r²SCAN+rVV10": 0.24, "r²SCAN": 0.37, "rev-vdW-DF2": 0.3, "PBE0-D3(BJ)": 0.21}, "top": {"r²SCAN+rVV10": 0.56, "r²SCAN": 0.69, "rev-vdW-DF2": 0.64, "PBE0-D3(BJ)": 0.55}, "products": {"r²SCAN+rVV10": -0.11, "r²SCAN": 0.02, "rev-vdW-DF2": 0.02, "PBE0-D3(BJ)": -0.27}}, "barrier_eV": {"r²SCAN+rVV10": 0.32, "r²SCAN": 0.32, "rev-vdW-DF2": 0.34, "PBE0-D3(BJ)": 0.33}, "r²SCAN+rVV10": {"zero-point_energies_to_add_eV": {"before the top": 0.17, "top": 0.11, "products": 0.22}, "top's_imaginary_wavenumber_with_the_rest_of_the_film_held_per_cm": 611, "bare_film": {"M's_neighbours_Å": "O 2.17, O 2.18, O 2.26, O 2.28, O 2.38, O 2.68", "X's_neighbours_Å": "Y 2.28, Y 2.30, Y 2.34, Y 2.57", "angles_at_X_from_M_degrees": [89, 100, 134], "distances_Å": {"M–X": 2.28}, "Bader_charges": {"M": 2.16, "X": -1.46}, "gap_at_Γ_eV": {"r²SCAN+rVV10": 4.28, "PBE0-D3(BJ)": 6.05}}, "before the top": {"distances_Å": {"M–X": 2.29, "M–Y": 2.44, "Y–H": 0.76, "X–H": 2.35}, "Bader_charges": {"M": 2.16, "X": -1.45, "Y": -0.06, "H": 0.01}, "Y's_neighbours_Å": "H 0.76, Y 2.36, Y 2.44", "gap_at_Γ_eV": {"r²SCAN+rVV10": 4.45, "PBE0-D3(BJ)": 6.21}}, "top": {"distances_Å": {"M–X": 2.39, "M–Y": 2.32, "Y–H": 0.95, "X–H": 1.33}, "Bader_charges": {"M": 2.16, "X": -1.38, "Y": -0.46, "H": 0.32}, "other_bonds_changed": {"made": {"Y–H(Y)": 1}}, "gap_at_Γ_eV": {"r²SCAN+rVV10": 4.43, "PBE0-D3(BJ)": 6.19}}, "products": {"distances_Å": {"M–X": 2.39, "M–Y": 2.41, "Y–H": 2.61, "X–H": 0.99}, "Bader_charges": {"M": 2.17, "X": -1.41, "Y": -0.68, "H": 0.6}, "Y's_neighbours_Å": "Y 2.21, Y 2.31, Y 2.41", "other_bonds_changed": {"made": {"Y–H(Y)": 2}}, "gap_at_Γ_eV": {"r²SCAN+rVV10": 4.27, "PBE0-D3(BJ)": 5.96}}, "atoms_about_M_at_the_top_Å": "Y(M) 0.00 0.00 0.00; H(H) 0.18 -2.19 0.00; O -2.10 -0.68 0.01; O 1.87 -0.19 -1.23; O 1.60 0.83 1.38; H(Y) 0.06 -2.12 -0.95; O -0.68 2.17 0.53; O(X) 0.11 -1.99 1.31; O -1.12 0.76 -2.08; Y 1.11 -0.59 3.10; Y -2.13 -2.77 1.06; O 2.24 -3.60 -0.21; O -1.45 -2.43 -3.40; Y -0.26 -3.94 -2.33; O -1.18 -4.43 -0.31; Y 0.64 -4.48 1.18; O -1.18 -4.34 2.56", "rates": {"25 °C": {"log10_prefactor_per_s": 13.6, "log10_rate_once_there_per_s": 8.2, "log10_rate_at_1_bar_per_s": -3.7, "its_range_over_the_methods": [-5.9, -3.6], "free_energy_of_reaction_eV": 0.41}, "400 °C": {"log10_prefactor_per_s": 13.0, "log10_rate_once_there_per_s": 10.6, "log10_rate_at_1_bar_per_s": 2.0, "its_range_over_the_methods": [1.0, 2.0], "free_energy_of_reaction_eV": 0.91}, "900 °C": {"log10_prefactor_per_s": 12.7, "log10_rate_once_there_per_s": 11.4, "log10_rate_at_1_bar_per_s": 3.9, "its_range_over_the_methods": [3.4, 4.0], "free_energy_of_reaction_eV": 1.57}}}}, {"cell": 2, "atoms_M_and_X": [93, 59], "chosen_for": "being typical", "outcome": "With the bond already open, the molecule falls apart. It was let go from a structure that the potential had relaxed with the molecule held together, which is no minimum, and which r²SCAN+rVV10 at 400 eV puts about 1.4 eV over the free gas. The products' lowest form is 0.06 eV under the path's own end.", "over_the_free_gas_and_the_bare_film_eV": {"products": {"r²SCAN+rVV10": 0.81, "r²SCAN": 0.91, "rev-vdW-DF2": 0.92, "PBE0-D3(BJ)": 0.48}}, "r²SCAN+rVV10": {"zero-point_energies_to_add_eV": {"products": 0.21}, "bare_film": {"M's_neighbours_Å": "O 2.11, O 2.22, O 2.26, O 2.33, O 2.49", "X's_neighbours_Å": "Y 2.31, Y 2.32, Y 2.36, Y 2.49", "angles_at_X_from_M_degrees": [102, 114, 115], "distances_Å": {"M–X": 2.49}, "Bader_charges": {"M": 2.18, "X": -1.48}, "gap_at_Γ_eV": {"r²SCAN+rVV10": 4.14, "PBE0-D3(BJ)": 5.94}}, "products": {"distances_Å": {"M–X": 3.91, "M–Y": 2.45, "Y–H": 3.34, "X–H": 0.98}, "Bader_charges": {"M": 2.15, "X": -1.4, "Y": -0.69, "H": 0.59}, "Y's_neighbours_Å": "Y 2.27, Y 2.43, Y 2.45", "other_bonds_changed": {"made": {"O(X)–Y": 1, "Y–H(Y)": 1}, "parted": {"O–Y": 1, "O(X)–Y": 1}}, "gap_at_Γ_eV": {"r²SCAN+rVV10": 4.15, "PBE0-D3(BJ)": 5.95}}, "atoms_about_M_in_the_products_Å": "Y(M) 0.00 0.00 0.00; O 1.36 -1.12 1.15; O -1.82 0.34 1.21; O 0.40 0.35 -2.15; O 0.50 2.10 0.73; H(Y) -1.35 -2.04 0.04; O -2.54 -0.04 -1.62; Y 2.20 -2.83 0.12; O(X) 0.18 -3.87 0.52; Y -3.49 -1.96 -0.72; Y -1.71 -3.34 2.05; O -2.26 -2.82 -2.36; O -3.69 -2.20 1.51; Y -0.56 -4.21 -1.78; O 0.06 -3.26 3.42; H(H) 0.40 -4.80 0.75; O -2.12 -5.43 1.15; O 0.52 -5.96 -1.14; Y 1.61 -5.12 3.38; O 0.46 -6.58 1.90; Y -0.84 -7.06 0.10", "rates": {"25 °C": {"free_energy_of_reaction_eV": 1.33}, "400 °C": {"free_energy_of_reaction_eV": 1.83}, "900 °C": {"free_energy_of_reaction_eV": 2.49}}}}, {"cell": 2, "atoms_M_and_X": [99, 61], "chosen_for": "a low top", "outcome": "The path has one saddle. The molecule rests on another atom than M, and the barrier includes its move from there, where it may split more easily. With the final settings and zero-point energies next to no barrier is left, so it has no rate. M and X stay bonded in the products.", "over_the_free_gas_and_the_bare_film_eV": {"before the top": {"r²SCAN+rVV10": 0.23, "r²SCAN": 0.34, "rev-vdW-DF2": 0.3, "PBE0-D3(BJ)": 0.14}, "top": {"r²SCAN+rVV10": 0.26, "r²SCAN": 0.38, "rev-vdW-DF2": 0.35, "PBE0-D3(BJ)": 0.17}, "products": {"r²SCAN+rVV10": -0.04, "r²SCAN": 0.08, "rev-vdW-DF2": 0.12, "PBE0-D3(BJ)": -0.24}}, "barrier_eV": {"r²SCAN+rVV10": 0.03, "r²SCAN": 0.03, "rev-vdW-DF2": 0.05, "PBE0-D3(BJ)": 0.04}, "r²SCAN+rVV10": {"zero-point_energies_to_add_eV": {"before the top": 0.18, "top": 0.13, "products": 0.2}, "top's_imaginary_wavenumber_with_the_rest_of_the_film_held_per_cm": 287, "bare_film": {"M's_neighbours_Å": "O 2.20, O 2.20, O 2.29, O 2.29, O 2.33, O 2.46", "X's_neighbours_Å": "Y 2.13, Y 2.29, Y 2.33", "angles_at_X_from_M_degrees": [104, 151], "distances_Å": {"M–X": 2.29}, "Bader_charges": {"M": 2.21, "X": -1.44}, "gap_at_Γ_eV": {"r²SCAN+rVV10": 4.14, "PBE0-D3(BJ)": 5.94}}, "before the top": {"distances_Å": {"M–X": 2.36, "M–Y": 2.55, "Y–H": 0.79, "X–H": 1.74}, "Bader_charges": {"M": 2.21, "X": -1.4, "Y": -0.19, "H": 0.12}, "Y's_neighbours_Å": "H 0.79, Y 2.49", "gap_at_Γ_eV": {"r²SCAN+rVV10": 4.19, "PBE0-D3(BJ)": 5.99}}, "top": {"distances_Å": {"M–X": 2.42, "M–Y": 2.47, "Y–H": 0.87, "X–H": 1.44}, "Bader_charges": {"M": 2.21, "X": -1.38, "Y": -0.38, "H": 0.27}, "gap_at_Γ_eV": {"r²SCAN+rVV10": 4.2, "PBE0-D3(BJ)": 5.99}}, "products": {"distances_Å": {"M–X": 2.51, "M–Y": 2.36, "Y–H": 1.45, "X–H": 1.0}, "Bader_charges": {"M": 2.2, "X": -1.4, "Y": -0.66, "H": 0.56}, "Y's_neighbours_Å": "Y 2.21, Y 2.36", "other_bonds_changed": {"made": {"Y–H(Y)": 1}}, "gap_at_Γ_eV": {"r²SCAN+rVV10": 4.02, "PBE0-D3(BJ)": 5.71}}, "atoms_about_M_at_the_top_Å": "Y(M) 0.00 0.00 0.00; O 0.38 -0.93 1.95; O 1.01 1.27 -1.49; O 0.96 1.68 1.22; O 1.78 -1.31 -0.60; H(H) -1.59 -0.63 -1.58; O(X) -1.70 -1.62 -0.55; O -1.83 1.55 0.40; H(Y) -1.34 0.04 -2.08; Y -3.11 -1.50 1.05; Y -2.99 1.65 -1.50; O -0.83 0.66 -4.33; Y -2.49 -3.64 -1.41; O -3.88 -0.15 -2.80; O -1.96 -2.81 -3.46; Y -2.38 -0.82 -4.36; O -4.24 -2.99 -0.21", "rates": {"25 °C": {"free_energy_of_reaction_eV": 0.47}, "400 °C": {"free_energy_of_reaction_eV": 0.97}, "900 °C": {"free_energy_of_reaction_eV": 1.64}}}}, {"cell": 3, "atoms_M_and_X": [94, 4], "chosen_for": "being typical", "no_result": "r²SCAN+rVV10 gave no result here. The products fell back."}, {"cell": 3, "atoms_M_and_X": [95, 32], "chosen_for": "a low top", "outcome": "The path has one saddle. The barrier counts from another minimum of the molecule's, which lies 0.08 eV under the path's start. That minimum was found close by in another search, which may not be among these runs. The molecule rests on another atom than M, and the barrier includes its move from there, where it may split more easily.", "over_the_free_gas_and_the_bare_film_eV": {"before the top": {"r²SCAN+rVV10": 0.08, "r²SCAN": 0.19, "rev-vdW-DF2": 0.14, "PBE0-D3(BJ)": -0.02}, "top": {"r²SCAN+rVV10": 0.25, "r²SCAN": 0.37, "rev-vdW-DF2": 0.33, "PBE0-D3(BJ)": 0.16}, "products": {"r²SCAN+rVV10": 0.13, "r²SCAN": 0.25, "rev-vdW-DF2": 0.26, "PBE0-D3(BJ)": -0.02}}, "barrier_eV": {"r²SCAN+rVV10": 0.17, "r²SCAN": 0.18, "rev-vdW-DF2": 0.19, "PBE0-D3(BJ)": 0.18}, "r²SCAN+rVV10": {"zero-point_energies_to_add_eV": {"before the top": 0.16, "top": 0.11, "products": 0.18}, "top's_imaginary_wavenumber_with_the_rest_of_the_film_held_per_cm": 344, "bare_film": {"M's_neighbours_Å": "O 2.19, O 2.22, O 2.22, O 2.25, O 2.32, O 2.83", "X's_neighbours_Å": "Y 2.14, Y 2.20, Y 2.32", "angles_at_X_from_M_degrees": [96, 131], "distances_Å": {"M–X": 2.32}, "Bader_charges": {"M": 2.19, "X": -1.45}, "gap_at_Γ_eV": {"r²SCAN+rVV10": 4.2, "PBE0-D3(BJ)": 5.98}}, "before the top": {"distances_Å": {"M–X": 2.34, "M–Y": 2.67, "Y–H": 0.76, "X–H": 2.72}, "Bader_charges": {"M": 2.2, "X": -1.43, "Y": 0.03, "H": -0.08}, "Y's_neighbours_Å": "H 0.76, Y 2.50", "gap_at_Γ_eV": {"r²SCAN+rVV10": 4.32, "PBE0-D3(BJ)": 6.1}}, "top": {"distances_Å": {"M–X": 3.29, "M–Y": 2.5, "Y–H": 0.91, "X–H": 1.36}, "Bader_charges": {"M": 2.17, "X": -1.39, "Y": -0.43, "H": 0.33}, "other_bonds_changed": {"made": {"O(X)–Y": 1, "Y–H(Y)": 1}}, "gap_at_Γ_eV": {"r²SCAN+rVV10": 4.31, "PBE0-D3(BJ)": 6.09}}, "products": {"distances_Å": {"M–X": 3.3, "M–Y": 2.37, "Y–H": 1.27, "X–H": 1.04}, "Bader_charges": {"M": 2.16, "X": -1.42, "Y": -0.63, "H": 0.55}, "Y's_neighbours_Å": "Y 2.23, Y 2.37", "other_bonds_changed": {"made": {"O(X)–Y": 1, "Y–H(Y)": 1}}, "gap_at_Γ_eV": {"r²SCAN+rVV10": 4.23, "PBE0-D3(BJ)": 5.88}}, "atoms_about_M_at_the_top_Å": "Y(M) 0.00 0.00 0.00; O 1.21 -1.52 0.93; O -1.25 -1.20 -1.29; O 1.06 1.59 -1.10; O -1.84 0.07 1.20; H(Y) 1.11 0.81 2.09; H(H) 0.88 1.66 1.86; O 1.64 -1.09 -1.98; O -1.62 1.73 -1.51; O(X) 0.43 2.89 1.50; Y -0.10 3.52 -0.56; Y -1.25 3.20 2.85; Y 3.24 1.28 2.81; O 1.06 5.18 0.05; Y 1.80 4.77 2.21; O 2.53 3.18 3.82; O 0.06 4.73 3.81", "rates": {"25 °C": {"log10_prefactor_per_s": 13.5, "log10_rate_once_there_per_s": 10.6, "log10_rate_at_1_bar_per_s": 1.5, "its_range_over_the_methods": [-0.5, 3.0], "free_energy_of_reaction_eV": 0.62}, "400 °C": {"log10_prefactor_per_s": 13.0, "log10_rate_once_there_per_s": 11.7, "log10_rate_at_1_bar_per_s": 4.3, "its_range_over_the_methods": [3.4, 4.9], "free_energy_of_reaction_eV": 1.13}, "900 °C": {"log10_prefactor_per_s": 12.7, "log10_rate_once_there_per_s": 12.0, "log10_rate_at_1_bar_per_s": 5.2, "its_range_over_the_methods": [4.7, 5.6], "free_energy_of_reaction_eV": 1.82}}}}, {"cell": 3, "atoms_M_and_X": [99, 4], "chosen_for": "being typical", "outcome": "By DFT, the molecule splits at another bond first, so only these products are given, as DFT relaxed them from the potential's. M and X stay bonded in the products.", "over_the_free_gas_and_the_bare_film_eV": {"products": {"r²SCAN+rVV10": 1.03, "r²SCAN": 1.16, "rev-vdW-DF2": 1.12, "PBE0-D3(BJ)": 0.93}}, "r²SCAN+rVV10": {"zero-point_energies_to_add_eV": {"products": 0.21}, "bare_film": {"M's_neighbours_Å": "O 2.27, O 2.29, O 2.31, O 2.31, O 2.32, O 2.40", "X's_neighbours_Å": "Y 2.19, Y 2.24, Y 2.29, Y 2.55", "angles_at_X_from_M_degrees": [99, 114, 120], "distances_Å": {"M–X": 2.29}, "Bader_charges": {"M": 2.23, "X": -1.46}, "gap_at_Γ_eV": {"r²SCAN+rVV10": 4.2, "PBE0-D3(BJ)": 5.98}}, "products": {"distances_Å": {"M–X": 2.6, "M–Y": 2.21, "Y–H": 3.39, "X–H": 1.04}, "Bader_charges": {"M": 2.24, "X": -1.43, "Y": -0.67, "H": 0.6}, "Y's_neighbours_Å": "Y 2.21, Y 2.21, Y 2.21", "other_bonds_changed": {"made": {"Y–H(Y)": 2}, "parted": {"O–Y": 1}}, "gap_at_Γ_eV": {"r²SCAN+rVV10": 3.9, "PBE0-D3(BJ)": 5.56}}, "atoms_about_M_in_the_products_Å": "Y(M) 0.00 0.00 0.00; H(Y) -1.45 -1.37 -0.95; O 1.64 -0.73 1.39; O -1.16 -1.17 1.60; O 0.80 -1.45 -1.65; O 1.59 1.82 0.04; O -0.77 1.86 1.54; O(X) -1.94 1.30 -1.16; H(H) -2.89 1.69 -1.06; Y -2.03 -2.90 0.54; Y -1.91 3.17 0.29; Y -3.00 -0.45 -2.23; O -0.16 3.69 -1.42; Y -0.52 -3.04 -2.74; O -0.74 -4.15 -0.75; Y -1.13 2.66 -3.16; O -1.87 -1.62 -3.71; O -3.64 -2.30 -1.17; O -2.39 1.10 -4.02; O -4.01 2.72 -0.73; O -5.01 0.18 -0.06", "rates": {"25 °C": {"free_energy_of_reaction_eV": 1.54}, "400 °C": {"free_energy_of_reaction_eV": 2.04}, "900 °C": {"free_energy_of_reaction_eV": 2.72}}}}, {"cell": 3, "atoms_M_and_X": [105, 33], "chosen_for": "being typical", "no_result": "r²SCAN+rVV10 gave no result here. The products fell back."}], "run_times": ["r²SCAN+rVV10 relaxation of the film alone, in VASP, 3 runs (105 atoms): 367 to 1,310 s each on 16 vCPUs (AMD EPYC, Intel Xeon).", "a search for the reaction's paths with the learned potential PET-MAD and D3(BJ), 3 runs (107 atoms): 3,554 to 7,813 s each on 8 vCPUs (AMD EPYC, Intel Xeon).", "r²SCAN+rVV10 search for the saddle and its two sides, in VASP, with the learned potential PET-MAD choosing the steps, 7 runs (107 atoms): 758 to 14,827 s each on 16 vCPUs (AMD EPYC, Intel Xeon).", "r²SCAN+rVV10 relaxation of the products, in VASP, with the learned potential PET-MAD choosing the steps, 7 runs (107 atoms): 393 to 1,055 s each on 16 vCPUs (AMD EPYC, Intel Xeon).", "r²SCAN+rVV10 relaxation of the film once the gas is taken out, in VASP, with the learned potential PET-MAD choosing the steps, 5 runs (105 atoms): 659 to 1,074 s each on 16 vCPUs (AMD EPYC, Intel Xeon).", "single points in r²SCAN+rVV10, then rev-vdW-DF2, then r²SCAN, then PBE0-D3(BJ), in VASP, 15 runs (2 to 107 atoms): 162 to 4,232 s each on 16 vCPUs (AMD EPYC, Intel Xeon).", "r²SCAN+rVV10 vibrations of the reacting atoms, by finite differences, in VASP, 16 runs (105 to 107 atoms): 1,305 to 3,153 s each on 16 vCPUs (AMD EPYC, Intel Xeon).", "r²SCAN+rVV10 single points with no spin, opposed spins and as a triplet, in VASP, 8 runs (107 atoms): 976 to 3,850 s each on 16 vCPUs (AMD EPYC, Intel Xeon).", "r²SCAN+rVV10 relaxation and vibrations of the free gas, in VASP (2 atoms): 198 s on 16 vCPUs (AMD EPYC)."]}